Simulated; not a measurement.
{"material": "amorphous SiO₂/largely crystalline HfO₂ with an oxide layer of 75% Gd and 25% V", "family": "dipole layers between amorphous silica and largely crystalline hafnia", "design": {"dopant": "V", "codopant": "Gd", "share": 75}, "added_cations_1e14_per_cm2": {"Gd": 5.44, "V": 1.81}, "method": "Learned potentials made this structure. NEP89 quenched the two films, and PET-MAD relaxed them, and then, with every mass set to 25 u, melted the middle of the stack at 5000 K, held it at 3200 K for 4.5 ps, cooled it to 1400 K in 9 ps and then to 100 K, and relaxed it. r²SCAN in VASP at 420 eV (PAW, Γ point, dipole correction) then relaxed it for up to 12 steps, towards 0.12 eV/Å. Atoms tagged 0 stayed where the potentials put them, and those tagged 2 moved as one body. A threshold shift is the vacuum step of a blank, which is the same stack with a layer of HfO₂, less this stack's. The learned potential is poor for open 4f shells, so it melted Y in place of Gd, and only the DFT relaxation tells the two apart. There Gd is trivalent, with its 4f electrons held in the core, so their levels are left out of the gap. Our DFT code has no PAW file of Eu, Gd or Yb with 4f in the core, so VASP calculated these cells. The undoped ones are our DFT code's.", "check_against_measurements": "This method missed its check: for six elements, differences between mean shifts were 0.32 V off, where 0.25 was allowed and predicting no change gives 0.44. That supports a large change's direction, and not its size. The other quantities are unchecked. Measured with Gd alone, in other stacks: about −0.35 V from a cap of unknown dose, though +0.11 V without the gate's silicon overlayer (Caraveo-Frescas et al., Applied Physics Letters, 2012). No measured shift was compared for V.", "limits": "There is no silicon channel, gate metal or fixed charge, and the layer was put at the interface by hand. The potentials have no explicit long-range electrostatics. PET-MAD's energies favour large dipoles more than r²SCAN's do, so it probably exaggerates differences between layers. The slab's free faces can set its gap. The melt's height is fixed by an assumed volume for each oxide, which the added thickness mostly repeats.", "note": "This is one small glass. Its step scatters from glass to glass by 0.6 to 1.2 V, depending on the layer, so only the mean of many is a prediction. A state's shares are of its weight inside VASP's PAW spheres, and another division would give other shares.", "zero_of_the_shifts": "The blank only adds HfO₂ to HfO₂, which should shift nothing, yet its vacuum step lies 0.26 ± 0.05 V from that of the stack with no layer, for an unknown cause. So the zero of these shifts is unsure by about that much, and those from the blank were mostly more negative than the measured ones.", "threshold_shift_of_all_cells_V": {"mean": -0.349, "standard_error": 0.066, "cells": 128, "mean_from_the_stack_with_no_layer": -0.084}, "r2SCAN": {"vacuum_step_hafnia_less_silica_eV": -0.777, "slab_gap_eV": 0.916, "highest_filled_state_shares": {"Si": 0.0, "O": 0.95, "Hf": 0.05, "Gd": 0.0, "V": 0.0}, "lowest_empty_state_shares": {"Si": 0.0, "O": 0.14, "Hf": 0.02, "Gd": 0.0, "V": 0.84}, "threshold_shift_V": -1.305, "largest_force_left_eV_per_angstrom": 0.338, "dopants": {"Gd": {"effective_coordination_number": 5.73, "oxygen_bond_angstrom": 2.296, "share_of_its_oxygens_on_Si": 0.6, "share_of_its_oxygens_on_Hf": 0.43}, "V": {"effective_coordination_number": 3.92, "oxygen_bond_angstrom": 1.741, "share_of_its_oxygens_on_Si": 0.33, "share_of_its_oxygens_on_Hf": 0.44}}, "Si_O_Si_bridges": 41, "oxygens_on_one_Si": 15, "O_O_bonds": 0}, "structure_from_the_learned_potentials": {"cell_angstrom": [10.5, 10.5, 29.0], "elements": "Si Si Si O O Si O Si O O O O O Si O Si O Si O O O Si O O Si O O O O O Si Si Si O Si Si O Si O O O O Si O Si O O O O O Si Si O O O Si Si O O O Si O O Si O O O O O O O O Hf O O O Hf O O O O O O O O O O O Hf Hf O O O O Hf O Hf Hf Hf Hf Hf O O O O Hf O Hf O Hf Hf O O O O Hf O O Hf O Hf Hf Hf O O Hf Hf O Hf Hf O O O O Hf O O O O O O O O O O O O Gd V Gd Gd O O O O V O Gd Gd O O O Gd O O O", "tags": "1000001001111010101000100000111111001100000110100011111111101111011010001222122122122221111112211121212112121222112111222112211122122121112212211111111111111111111111", "positions_angstrom": [[4.411, 6.152, 11.748], [4.351, 6.326, 8.681], [2.448, 8.462, 7.832], [2.838, 4.144, 5.992], [7.627, 9.33, 5.135], [5.653, 1.527, 7.582], [5.09, 0.861, 8.923], [7.677, 0.293, 5.829], [6.146, 0.677, 6.262], [2.312, 8.14, 14.924], [4.48, 7.654, 12.418], [3.836, 6.333, 10.223], [4.44, 10.003, 13.287], [7.079, 5.138, 5.935], [7.288, 2.852, 10.777], [1.261, 4.443, 6.242], [1.609, 3.502, 10.225], [0.442, 7.311, 6.183], [4.302, 9.612, 10.648], [1.574, 8.473, 6.449], [0.241, 3.421, 5.441], [9.214, 2.897, 5.757], [5.81, 5.426, 11.723], [8.537, 1.519, 5.098], [8.112, 7.9, 5.765], [5.745, 7.101, 8.523], [7.882, 7.853, 7.386], [10.353, 6.924, 7.634], [9.542, 3.985, 9.588], [9.844, 8.526, 11.254], [10.25, 7.201, 9.229], [8.84, 2.905, 10.558], [9.288, 8.82, 12.746], [0.584, 6.004, 9.964], [7.291, 6.694, 8.375], [4.309, 4.074, 6.671], [3.834, 2.541, 11.521], [0.812, 8.683, 15.024], [3.362, 9.729, 8.18], [4.557, 2.524, 6.983], [8.149, 4.062, 5.373], [8.451, 0.153, 7.247], [8.473, 1.536, 8.115], [9.505, 3.308, 12.001], [3.829, 0.074, 9.462], [7.405, 5.312, 7.526], [1.123, 8.486, 9.102], [3.285, 7.091, 7.747], [7.002, 2.208, 8.185], [9.685, 7.836, 5.33], [3.778, 9.107, 12.111], [3.162, 7.038, 15.786], [8.571, 6.868, 9.475], [5.022, 4.263, 15.797], [0.952, 4.747, 13.076], [10.04, 4.008, 13.353], [2.379, 2.278, 10.95], [9.152, 1.448, 9.667], [10.105, 2.624, 14.302], [4.376, 4.826, 8.105], [2.392, 4.731, 13.834], [7.78, 8.585, 13.133], [2.512, 3.234, 14.43], [0.573, 4.467, 9.414], [0.984, 4.418, 7.862], [2.51, 0.99, 9.836], [2.191, 9.24, 12.12], [9.368, 2.627, 7.355], [1.019, 10.304, 14.782], [7.318, 6.586, 5.2], [1.026, 5.926, 5.604], [5.529, 4.662, 5.745], [3.153, 9.856, 19.85], [3.67, 6.368, 22.079], [6.157, 1.122, 23.838], [3.67, 9.868, 22.081], [9.179, 3.248, 16.276], [6.199, 6.368, 21.882], [0.952, 6.364, 21.902], [5.798, 9.937, 16.174], [6.156, 4.62, 23.836], [3.357, 1.114, 23.899], [7.143, 1.089, 19.647], [8.597, 8.116, 23.902], [0.911, 4.615, 23.859], [6.157, 8.125, 23.832], [8.926, 2.861, 22.087], [9.736, 1.126, 20.282], [8.097, 9.854, 19.924], [5.778, 8.187, 17.44], [6.876, 8.682, 18.956], [1.822, 2.061, 18.755], [9.12, 2.548, 18.168], [6.199, 9.875, 21.878], [2.208, 6.365, 23.482], [6.582, 2.21, 16.524], [3.382, 6.328, 19.244], [0.282, 5.169, 18.782], [10.044, 1.113, 22.382], [0.108, 1.032, 18.414], [7.45, 9.866, 23.466], [5.26, 6.252, 18.172], [0.953, 9.866, 21.901], [9.723, 10.476, 12.91], [4.217, 4.708, 20.254], [2.208, 2.864, 23.482], [7.791, 4.668, 16.736], [10.041, 4.613, 22.384], [6.947, 4.071, 19.379], [7.449, 6.366, 23.469], [2.208, 9.865, 23.482], [8.926, 9.864, 22.085], [9.599, 8.365, 20.281], [4.03, 1.122, 20.28], [6.201, 2.864, 21.879], [3.301, 2.973, 19.811], [9.312, 9.951, 18.241], [1.42, 9.837, 18.846], [7.449, 2.862, 23.468], [3.357, 8.115, 23.898], [4.788, 4.618, 22.363], [6.021, 4.442, 17.751], [8.193, 2.743, 20.012], [0.954, 2.86, 21.9], [3.672, 2.867, 22.083], [0.047, 8.271, 18.565], [5.0, 0.917, 17.247], [2.293, 4.551, 18.61], [4.787, 8.119, 22.36], [4.789, 1.118, 22.362], [3.913, 8.057, 20.203], [0.912, 8.117, 23.859], [8.595, 4.612, 23.9], [9.546, 6.554, 18.051], [10.042, 8.116, 22.384], [9.805, 4.309, 20.219], [7.194, 7.694, 16.118], [0.342, 1.714, 16.455], [0.913, 1.117, 23.859], [8.599, 1.112, 23.901], [4.494, 2.889, 18.156], [8.927, 6.365, 22.09], [3.356, 4.617, 23.897], [0.115, 8.24, 16.397], [3.444, 5.252, 12.724], [2.534, 5.611, 15.219], [10.234, 8.099, 13.922], [2.269, 3.158, 16.708], [5.957, 3.032, 15.087], [8.96, 6.562, 15.93], [3.044, 1.143, 13.886], [4.348, 9.806, 18.261], [1.496, 1.521, 12.088], [8.735, 0.596, 15.322], [1.344, 6.838, 19.326], [10.062, 0.854, 14.496], [9.277, 4.911, 14.438], [0.723, 10.162, 10.909], [5.792, 3.339, 12.098], [7.122, 3.568, 14.034], [2.961, 7.134, 17.371], [0.189, 4.396, 16.838], [6.011, 8.706, 14.333], [3.464, 1.3, 16.127], [4.698, 7.383, 15.504], [5.052, 2.112, 13.967]]}, "structure_after_r2SCAN": {"cell_angstrom": [10.5, 10.5, 29.0], "elements": "Si Si Si O O Si O Si O O O O O Si O Si O Si O O O Si O O Si O O O O O Si Si Si O Si Si O Si O O O O Si O Si O O O O O Si Si O O O Si Si O O O Si O O Si O O O O O O O O Hf O O O Hf O O O O O O O O O O O Hf Hf O O O O Hf O Hf Hf Hf Hf Hf O O O O Hf O Hf O Hf Hf O O O O Hf O O Hf O Hf Hf Hf O O Hf Hf O Hf Hf O O O O Hf O O O O O O O O O O O O Gd V Gd Gd O O O O V O Gd Gd O O O Gd O O O", "tags": "1000001001111010101000100000111111001100000110100011111111101111011010001222122122122221111112211121212112121222112111222112211122122121112212211111111111111111111111", "positions_angstrom": [[4.315, 6.034, 11.694], [4.351, 6.326, 8.681], [2.448, 8.462, 7.832], [2.838, 4.144, 5.992], [7.627, 9.33, 5.135], [5.653, 1.527, 7.582], [5.102, 0.866, 8.931], [7.677, 0.293, 5.829], [6.146, 0.677, 6.262], [2.44, 7.809, 14.76], [4.442, 7.526, 12.352], [3.754, 6.288, 10.188], [4.693, 9.858, 13.189], [7.079, 5.138, 5.935], [7.255, 2.83, 10.635], [1.261, 4.443, 6.242], [1.643, 3.478, 10.197], [0.442, 7.311, 6.183], [4.389, 9.522, 10.564], [1.574, 8.473, 6.449], [0.241, 3.421, 5.441], [9.214, 2.897, 5.757], [5.713, 5.316, 11.631], [8.537, 1.519, 5.098], [8.112, 7.9, 5.765], [5.745, 7.101, 8.523], [7.882, 7.853, 7.386], [10.353, 6.924, 7.634], [9.565, 3.94, 9.593], [10.004, 8.175, 10.888], [10.209, 7.19, 9.316], [8.814, 2.843, 10.493], [9.444, 8.391, 12.458], [0.588, 5.966, 9.962], [7.291, 6.694, 8.375], [4.309, 4.074, 6.671], [3.745, 2.369, 11.604], [0.906, 8.271, 14.77], [3.362, 9.729, 8.18], [4.557, 2.524, 6.983], [8.149, 4.062, 5.373], [8.451, 0.153, 7.247], [8.473, 1.536, 8.115], [9.424, 3.115, 11.953], [3.855, 0.043, 9.448], [7.405, 5.312, 7.526], [1.237, 8.488, 9.071], [3.285, 7.091, 7.747], [7.002, 2.208, 8.185], [9.685, 7.836, 5.33], [3.91, 9.032, 12.041], [3.285, 6.716, 15.627], [8.52, 6.784, 9.468], [4.825, 3.874, 15.924], [0.883, 4.393, 13.077], [9.991, 3.604, 13.35], [2.31, 2.214, 10.938], [9.157, 1.395, 9.638], [9.766, 2.159, 14.176], [4.376, 4.826, 8.105], [2.348, 4.475, 13.754], [7.965, 8.01, 12.863], [2.573, 2.968, 14.282], [0.587, 4.446, 9.408], [0.984, 4.418, 7.862], [2.532, 0.947, 9.827], [2.348, 9.397, 12.14], [9.368, 2.627, 7.355], [1.035, 9.904, 14.588], [7.318, 6.586, 5.2], [1.026, 5.926, 5.604], [5.529, 4.662, 5.745], [3.178, 9.448, 19.658], [3.696, 5.948, 21.854], [6.183, 0.701, 23.613], [3.696, 9.447, 21.856], [9.174, 2.935, 16.167], [6.225, 5.948, 21.656], [0.978, 5.944, 21.677], [5.764, 9.54, 15.992], [6.182, 4.199, 23.61], [3.383, 0.694, 23.674], [7.2, 0.676, 19.433], [8.622, 7.696, 23.676], [0.937, 4.194, 23.633], [6.183, 7.704, 23.606], [8.952, 2.441, 21.862], [9.79, 0.708, 20.079], [8.129, 9.423, 19.696], [5.681, 7.821, 17.276], [6.872, 8.313, 18.731], [1.813, 1.76, 18.475], [9.139, 2.146, 18.022], [6.224, 9.455, 21.652], [2.234, 5.945, 23.257], [6.675, 1.856, 16.272], [3.488, 5.954, 19.144], [0.38, 4.802, 18.614], [10.07, 0.692, 22.157], [0.13, 0.654, 18.238], [7.475, 9.446, 23.241], [5.329, 5.872, 18.108], [0.979, 9.446, 21.676], [9.823, 10.019, 12.633], [4.298, 4.261, 20.053], [2.234, 2.443, 23.256], [7.749, 4.296, 16.679], [10.067, 4.192, 22.159], [7.043, 3.719, 19.345], [7.475, 5.945, 23.244], [2.234, 9.445, 23.257], [8.952, 9.444, 21.86], [9.65, 7.956, 20.051], [3.956, 0.717, 20.109], [6.227, 2.444, 21.654], [3.282, 2.559, 19.658], [9.356, 9.55, 18.039], [1.458, 9.495, 18.634], [7.475, 2.442, 23.243], [3.382, 7.695, 23.673], [4.814, 4.197, 22.137], [6.055, 4.069, 17.781], [8.248, 2.315, 19.84], [0.98, 2.439, 21.674], [3.698, 2.446, 21.858], [0.115, 7.906, 18.347], [5.088, 0.553, 17.043], [2.4, 4.237, 18.491], [4.813, 7.699, 22.135], [4.815, 0.697, 22.137], [4.024, 7.691, 20.013], [0.938, 7.696, 23.634], [8.621, 4.192, 23.674], [9.645, 6.166, 17.874], [10.068, 7.695, 22.159], [9.903, 3.908, 20.018], [7.179, 7.376, 16.016], [-0.002, 1.083, 16.181], [0.939, 0.697, 23.634], [8.625, 0.692, 23.675], [4.572, 2.449, 18.077], [8.952, 5.944, 21.864], [3.381, 4.196, 23.672], [0.192, 7.827, 16.146], [3.32, 5.145, 12.653], [2.521, 5.298, 15.189], [10.469, 7.665, 13.565], [2.602, 2.979, 16.552], [5.903, 2.86, 15.01], [8.93, 6.252, 15.802], [3.041, 0.838, 13.708], [4.4, 9.499, 18.108], [1.342, 1.478, 12.005], [8.654, -0.391, 14.968], [1.464, 6.519, 19.065], [9.99, 0.365, 14.496], [9.297, 4.475, 14.507], [0.738, 10.092, 10.79], [5.759, 3.218, 12.006], [6.894, 3.708, 13.964], [3.265, 6.942, 17.229], [0.3, 3.877, 16.77], [6.198, 8.338, 14.149], [3.53, 0.986, 15.972], [4.814, 6.927, 15.226], [5.089, 1.917, 13.862]]}, "run_times": ["melt and quench of 2 cells with the learned potential PET-MAD, 64 runs (166 atoms): 2,123 to 7,068 s each on 4 vCPUs (AMD EPYC, Intel Xeon).", "r²SCAN relaxation in VASP, 128 runs (166 atoms): 1,186 to 7,533 s each on 16 vCPUs (AMD EPYC, Intel Xeon).", "HSE06 single point in VASP, 4 runs (166 atoms): 1,596 to 2,105 s each on 16 vCPUs (AMD EPYC)."]}